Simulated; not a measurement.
{"formula": "FeCrO2Br2", "space_group": "Pmm2", "property": "Bader charges", "method": {"name": "r²SCAN+U+rVV10 (U = 2.5 eV on Fe and 1 eV on Cr), with Bader's analysis of the density", "program": "our DFT code", "known_error": "In our tests on over 100 crystals, our DFT code's and VASP's mean charges of an element differed by 0.01 e in the median, and by about 0.3 e at most, in perchlorates, where our DFT code's match a calculation with all the electrons."}, "notes": ["A Bader charge is not an oxidation state: in a salt it's usually smaller, and in an alloy it also counts how the atoms share the space.", "Our own script averages the atoms' charges, and gives any maximum of the density on a bond between two like atoms of a non-metal or metalloid to those atoms.", "The remaining notes are on the crystal's structure and ground state.", "In our tests on oxides, the gap in r²SCAN with a U missed measured ones by 0.5 eV on average, and was about as often too wide as too narrow.", "r²SCAN+U+rVV10 can choose the wrong magnetic order, or give one to a crystal that really has none."], "structure": {"cell": {"a": 3.342, "b": 3.839, "c": 8.292}, "sites": [["Fe", "1a", 0, 0, 0], ["Cr", "1d", 0.5, 0.5, 0.2043], ["O", "1b", 0, 0.5, 0.0593], ["O", "1c", 0.5, 0, 0.1507], ["Br", "1b", 0, 0.5, 0.4247], ["Br", "1c", 0.5, 0, 0.7726]], "relaxed_in": "r²SCAN+U+rVV10 (U = 2.5 eV on Fe and 1 eV on Cr)", "starting_structure": "a calculated one from the Open Quantum Materials Database"}, "values": {"mean_charges_e": {"Fe": 1.77, "Cr": 1.75, "O": -1.25, "Br": -0.51}, "mean_basin_volumes_Å3": {"Fe": 8.6, "Cr": 8.6, "O": 12.2, "Br": 32.4}}, "ground_state": {"method": "r²SCAN+U+rVV10", "program": "our DFT code", "energy_above_hull_meV_per_atom": 61, "magnetic_order": "ferrimagnetic"}, "run_times": {"this_property": ["Our DFT code, r²SCAN+U+rVV10 single point with Bader charges (24 atoms, 96 k-points, spin-polarised): 2.1 min on 16 vCPUs (Intel Xeon)."]}}